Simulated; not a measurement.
{"formula": "Ba2Ag3In4Al", "space_group": "P-4m2", "property": "orbital make-up of the electronic states", "method": {"name": "r²SCAN, with Löwdin's projections of the states", "program": "our DFT code", "known_error": "In our tests on 61 crystals, our DFT code and VASP agreed within 0.05 eV on a centre and 1 point on a share nine times in ten, but another choice of orbitals often changes a share by 10 to 60% of itself, and typically moves a centre by 0.1 eV, or by 0.3 for an early metal's d and 0.7 for a metal's p."}, "notes": ["Our DFT code projects the states on free atoms' orbitals, made orthogonal by Löwdin's method, and our own script averages over energy, so counts and shares are approximate.", "A shell's centre is the mean energy of the middle 80% of its filled states, over all its element's atoms, and its marks are the means around their 10% and 90% points. Its count includes its share of the bonds, so a formally empty shell has one too.", "Energies are from the Fermi level, and states are counted down to −12 eV, or −17 for Ba 5p, In 5s, In 5p and Al 3p. A shell may have gaps between its marks, so its centre is a mean and needn't be a level. Weight in a distant band can pull a mark far out, and the centre too.", "Densities of states are of both spins, and are converged to about 5%, except beside narrow peaks and in dips. Those at the Fermi level are averaged over about 0.1 eV, so beside a steep edge they take in its tail.", "The rest of the states lies in shells that aren't named, such as most elements' outer s, or in no orbital, as between the atoms. Most metals' empty p shells aren't projected on, so their neighbours' counts and shares take in part of that weight.", "The empty d shell of Ba is projected on for the shares, and not for the counts.", "The d shell of Ba is wide enough to take in part of the neighbours' states, so its weight at the Fermi level can be too high.", "These states are calculated without spin–orbit coupling, which would split Ba 5p and In 5p."], "structure": {"cell": {"a": 4.735, "c": 11.945}, "sites": [["Ba", "2g", 0, 0.5, 0.248], ["Ag", "1a", 0, 0, 0], ["Ag", "2g", 0, 0.5, 0.6351], ["In", "1c", 0.5, 0.5, 0.5], ["In", "1d", 0, 0, 0.5], ["In", "2g", 0, 0.5, 0.8714], ["Al", "1b", 0.5, 0.5, 0]], "relaxed_in": "r²SCAN", "starting_structure": "a calculated one from the Alexandria database"}, "values": {"filled_shells": {"Ba 5p": {"electrons_per_atom": 6.0, "centre_eV": -13.72, "lower_mark_eV": -13.8, "upper_mark_eV": -13.4}, "Ag 4d": {"electrons_per_atom": 9.8, "centre_eV": -4.96, "lower_mark_eV": -5.5, "upper_mark_eV": -4.3}, "In 5s": {"electrons_per_atom": 1.4, "centre_eV": -5.39, "lower_mark_eV": -7.6, "upper_mark_eV": -1.7}, "In 5p": {"electrons_per_atom": 2.5, "centre_eV": -2.18, "lower_mark_eV": -6.2, "upper_mark_eV": -0.3}, "Al 3p": {"electrons_per_atom": 2.3, "centre_eV": -2.79, "lower_mark_eV": -6.9, "upper_mark_eV": -0.5}}, "states_at_the_fermi_level_per_eV_per_atom": 0.47, "mean_states_per_eV_per_atom_in_ranges_from_the_fermi_level": {"−1.5 to 0 eV": 0.49, "−0.3 to 0 eV": 0.55, "0 to 0.3 eV": 0.47, "0 to 1.5 eV": 0.37}, "shares_at_the_fermi_level_percent": {"In 5p": 52, "Ba 5d": 26, "Al 3p": 6, "Ag 4d": 4, "In 5s": 4, "the rest": 9}, "states_at_the_fermi_level_per_eV_per_atom_of_its_element": {"Ba 5d": 0.61, "Ag 4d": 0.059, "In 5s": 0.044, "In 5p": 0.62, "Al 3p": 0.26}}, "ground_state": {"method": "r²SCAN", "program": "our DFT code", "energy_above_hull_meV_per_atom": 52, "magnetic_order": "none"}, "notes_on_the_results": {"notes": ["Within 1.5 eV of the Fermi level the density of states, per eV and atom and averaged over about 0.1 eV, is highest (0.66) at −0.45 eV. It stays above half of that from −1.93 to +1.18 eV, which reaches beyond those 1.5 eV. Within 1.5 eV of the Fermi level it is lowest (0.24) at the upper end of that range."]}, "run_times": {"this_property": ["Our DFT code, r²SCAN single point with density of states, 2 runs (10 atoms, 192 k-points, 1,176-point k-mesh for the density of states): 41 to 45 s each on 16 vCPUs.", "Of these, the runs added for the analysis of the shells (methods run: r²SCAN) used 11 vCPU-minutes.", "Of these, the runs added for the analysis of the Fermi level (methods run: r²SCAN) used 12 vCPU-minutes.", "A calculation may also rest on runs that weren't added for it."]}}